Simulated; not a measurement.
{"formula": "BaAu2SnSe3S", "space_group": "P1", "property": "electric field gradients and quadrupole couplings", "method": {"name": "r²SCAN+rVV10", "program": "dft", "known_error": "These runs use's own PAW data, which differ from the ground state's."}, "notes": ["The gradients are for atoms at rest. Vzz is the tensor's principal value of largest size. A coupling is the size of eQVzz/h, for the isotope's tabulated quadrupole moment Q (Stone, IAEA, INDC(NDS)-0833, 2021). A site's number counts its element's sites in the structure's order.", "Spin–orbit coupling is left out, which can move the gradients at and beside Au and Sn. In our tests it moved some heavy elements' by next to nothing, and Bi's in Bi₂Se₃ by over half."], "caution": "Some of these results are doubtful; see the notes after them.", "structure": {"cell": {"a": 6.632, "b": 6.685, "c": 6.706, "alpha": 103.27, "beta": 119.15, "gamma": 106.07}, "sites": [["Ba", "1a", 0, 0, 0], ["Au", "1a", 0.4979, 0.6773, 0.1761], ["Au", "1a", 0.5022, 0.3133, 0.837], ["Sn", "1a", 0.9932, 0.4906, 0.4942], ["Se", "1a", 0.0248, 0.4917, 0.8902], ["Se", "1a", 0.3996, 0.4912, 0.5414], ["Se", "1a", 0.9714, 0.8594, 0.4651], ["S", "1a", 0.6154, 0.1457, 0.1185]], "relaxed_in": "r²SCAN+rVV10", "starting_structure": "a calculated one from the Open Quantum Materials Database"}, "values": {"sites": {"Ba": {"Vzz_1e21_V_per_m2": -5.51, "asymmetry": 0.8, "isotope": "137Ba", "quadrupole_coupling_size_MHz": 31.4, "highest_NQR_line_MHz": 17.3}, "Au1": {"Vzz_1e21_V_per_m2": -41.3, "asymmetry": 0.08, "Vzz_axis": "towards a neighbouring Se", "isotope": "197Au", "quadrupole_coupling_size_MHz": 547, "highest_NQR_line_MHz": 274}, "Au2": {"Vzz_1e21_V_per_m2": -42.4, "asymmetry": 0.06, "Vzz_axis": "along its bonds to S and Se", "isotope": "197Au", "quadrupole_coupling_size_MHz": 561, "highest_NQR_line_MHz": 281}, "Sn": {"Vzz_1e21_V_per_m2": 1.74, "asymmetry": 0.8}, "Se1": {"Vzz_1e21_V_per_m2": -27.4, "asymmetry": 0.76}, "Se2": {"Vzz_1e21_V_per_m2": -27.1, "asymmetry": 0.8}, "Se3": {"Vzz_1e21_V_per_m2": -27.4, "asymmetry": 0.75}, "S": {"Vzz_1e21_V_per_m2": -11.9, "asymmetry": 0.79, "isotope": "33S", "quadrupole_coupling_size_MHz": 20.0, "highest_NQR_line_MHz": 11.0}}}, "ground_state": {"method": "r²SCAN+rVV10", "program": "dft", "energy_above_hull_meV_per_atom": 27, "magnetic_order": "none"}, "notes_on_the_results": {"notes": ["By Löwdin's projections in the DFT code, Au1's d orbitals hold 9.72 electrons, and dxy + dx²−y² − (dxz + dyz)/2 − dz² is +0.18, with z along the axis of Vzz; Au2's d orbitals hold 9.70 electrons, and dxy + dx²−y² − (dxz + dyz)/2 − dz² is +0.20, with z along the axis of Vzz. These counts move charge from anions to cations, so they compare only between sites with like neighbours, and to about 0.03 electron. A positive imbalance makes Vzz more positive, but uneven p orbitals, which aren't counted, often outweigh it.", "The gradient at Au1 and Au2 is less sure than the known error says. Those of linear gold(I) were 11 to 38% too small, and those of square-planar gold(III) up to 1.9 mm/s off, most of all where the measured one is near zero.", "Where the asymmetry is near 1, Vzz's sign and axis say little.", "The remaining notes are on the crystal's structure and ground state.", "At its size, the gap in r²SCAN+rVV10 is typically 20 to 40% too narrow, by our tests, and can be under half the real one."]}, "run_times": {"this_property": ["r²SCAN+rVV10 single point with electric field gradients (8 atoms, 6×6×6 k-mesh): 79 s on 4 vCPUs (Intel Xeon).", "r²SCAN+rVV10 single point (8 atoms, 6×6×6 k-mesh): 25 s on 16 vCPUs (AMD EPYC).", "Together these used 12 vCPU-minutes."]}}